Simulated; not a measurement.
{"material": "amorphous SiO₂/largely crystalline HfO₂ with an oxide layer of 50% Al and 50% Dy, at 3.6×10¹⁴ cations/cm²", "family": "thinner and thicker dipole layers between amorphous silica and largely crystalline hafnia", "design": {"dopant": "Al", "codopant": "Dy", "share": 50, "cations": 4}, "added_cations_1e14_per_cm2": {"Al": 1.81, "Dy": 1.81}, "method": "Learned potentials made this structure. NEP89 quenched the two films, and PET-MAD relaxed them, and then, with every mass set to 25 u, melted the middle of the stack at 5000 K, held it at 3200 K for 4.5 ps, cooled it to 1400 K in 9 ps and then to 100 K, and relaxed it. r²SCAN in our DFT code at 500 eV (PAW, Γ point, dipole correction) then relaxed it for up to 12 steps, towards 0.12 eV/Å. Atoms tagged 0 stayed where the potentials put them, and those tagged 2 moved as one body. The undoped stacks' and crystalline oxides' values were calculated beforehand in our DFT code, with the same PAW files. A threshold shift is the vacuum step of a blank, which is the same stack with a layer of HfO₂, less this stack's. The learned potential is poor for open 4f shells, so it melted Y in place of Dy, and only the DFT relaxation tells the two apart. There Dy is trivalent, with its 4f electrons held in the core, so their levels are left out of the gap. The blank's layer has as many cations as this one. What HSE06 adds to the blank is taken from a blank with eight. No cell was tested for whether bonds still join the silica to the hafnia.", "check_against_measurements": "At this dose the method failed its check. With La, Al and Y, mean shifts from the blank were 0.165 V off, where predicting no shift gives 0.166, though the three came out in the measured order. From the stack with no layer, which wasn't the check's zero, they were 0.05 V off. The measured values were interpolated or scaled from other doses, and the other elements and quantities are unchecked at this one. Measured with Al alone, in other stacks: +40 mV for each 10¹⁴/cm² (Suarez-Segovia et al., IEEE Electron Device Letters), and +0.12 V for 0.56 nm of its oxide (Zheng et al., IEEE Transactions on Electron Devices, 2022). Measured with Dy alone, in other stacks: about −0.25 V from a 1 nm cap, of which an unknown share reached the interface (Van Elshocht et al., Journal of Vacuum Science and Technology B 27, 209, 2009).", "limits": "There is no silicon channel, gate metal or fixed charge, and the layer was put at the interface by hand. The potentials have no explicit long-range electrostatics. PET-MAD's energies favour large dipoles more than r²SCAN's do, so it probably exaggerates differences between layers. The slab's free faces can set its gap. The melt's height is fixed by an assumed volume for each oxide, which the added thickness mostly repeats.", "note": "This is one small glass. Its step scatters from glass to glass by 0.6 to 1.2 V, depending on the layer, so only the mean of many is a prediction. A state's shares are as our DFT code divides it among the atoms, and another division would give other shares.", "caution": "Some of these results are doubtful; see the notes after them.", "zero_of_the_shifts": "The blank only adds HfO₂ to HfO₂, which should shift nothing, yet its vacuum step lies 0.21 ± 0.05 V from that of the stack with no layer, for an unknown cause. So the zero of these shifts is unsure by about that much, and those from the blank were mostly more negative than the measured ones. This layer's mean shift is negative from the blank and positive from the stack with no layer, so the calculation doesn't show which way it moves a threshold.", "threshold_shift_of_all_cells_V": {"mean": -0.112, "standard_error": 0.088, "cells": 124, "mean_from_the_stack_with_no_layer": 0.103}, "r2SCAN": {"vacuum_step_hafnia_less_silica_eV": -1.201, "slab_gap_eV": 4.466, "highest_filled_state_shares": {"O": 0.95, "Si": 0.01, "Hf": 0.03, "Al": 0.01, "Dy": 0.0}, "lowest_empty_state_shares": {"O": 0.4, "Si": 0.0, "Hf": 0.6, "Al": 0.0, "Dy": 0.0}, "threshold_shift_V": -0.19, "largest_force_left_eV_per_angstrom": 0.119, "dopants": {"Al": {"effective_coordination_number": 3.85, "oxygen_bond_angstrom": 1.755, "share_of_its_oxygens_on_Si": 0.5, "share_of_its_oxygens_on_Hf": 0.5}, "Dy": {"effective_coordination_number": 5.48, "oxygen_bond_angstrom": 2.268, "share_of_its_oxygens_on_Si": 0.82, "share_of_its_oxygens_on_Hf": 0.36}}, "Si_O_Si_bridges": 43, "oxygens_on_one_Si": 10, "O_O_bonds": 0}, "structure_from_the_learned_potentials": {"cell_angstrom": [10.5, 10.5, 28.0], "elements": "O O O O O O O O O O Si O O Si O Si O Si Si Si O O Si O Si Si O O O O O O O O O Si Si Si Si O O O O Si Si Si Si O O O O O O Si O Si Si Si O Si Si O O O Si O O O O O O O O O Hf O O Hf O O O O Hf Hf O Hf Hf O O O O O O O Hf Hf Hf O O O Hf O O O O Hf O O O O O Hf Hf O O O O Hf O O O Hf Hf O O Hf Hf O O O Hf O Hf O O Hf Hf O Hf O Hf O O O O Al O Dy Dy O O Al O O", "tags": "1111110101100110011011001100011111101000000011001010110101000101010000002122121222221111211211111221122111122212122222112121221122222111112122111111111111", "positions_angstrom": [[2.551, 6.144, 12.832], [5.117, 5.885, 13.315], [9.878, 10.302, 11.23], [1.466, 0.481, 9.97], [9.437, 5.893, 11.444], [9.764, 2.493, 13.46], [4.453, 9.65, 6.969], [0.938, 4.359, 13.83], [8.537, 1.467, 6.52], [7.476, 7.037, 12.859], [3.956, 5.699, 12.193], [7.376, 3.233, 5.207], [0.946, 4.693, 7.209], [4.345, 2.596, 11.866], [5.734, 0.158, 10.821], [6.876, 3.673, 9.13], [5.668, 2.308, 6.732], [3.327, 2.598, 14.75], [1.853, 1.992, 10.409], [7.638, 4.477, 6.248], [7.428, 4.735, 10.192], [7.056, 2.087, 9.587], [7.037, 1.801, 5.992], [3.736, 7.984, 9.028], [0.849, 2.779, 13.374], [0.009, 10.316, 9.725], [4.227, 7.091, 6.621], [0.634, 2.072, 6.8], [2.06, 8.692, 7.102], [8.276, 10.361, 16.75], [5.939, 2.686, 11.885], [4.316, 6.386, 10.828], [9.354, 5.789, 14.22], [1.224, 2.472, 11.834], [2.173, 6.519, 15.34], [10.15, 5.696, 7.232], [9.009, 6.622, 12.853], [1.544, 3.213, 7.538], [5.978, 0.838, 9.379], [6.539, 0.26, 5.615], [0.088, 8.867, 8.934], [5.784, 6.479, 8.597], [7.687, 3.846, 7.746], [4.573, 2.698, 7.858], [6.219, 9.312, 11.655], [5.028, 7.304, 9.754], [0.469, 8.68, 7.352], [9.09, 5.178, 6.107], [6.155, 8.228, 10.436], [5.279, 3.87, 8.772], [5.379, 8.78, 12.908], [10.352, 9.984, 6.576], [3.41, 1.854, 10.834], [9.256, 9.531, 12.578], [9.738, 0.863, 8.707], [2.161, 5.387, 14.22], [5.798, 6.813, 6.99], [9.102, 5.008, 10.153], [4.536, 1.378, 8.814], [9.944, 0.983, 7.106], [3.575, 8.362, 7.439], [9.557, 3.49, 10.38], [6.461, 5.6, 6.161], [3.821, 4.123, 11.897], [6.073, 9.755, 6.832], [4.137, 2.084, 13.412], [9.519, 5.755, 8.726], [6.605, 8.215, 6.68], [3.15, 3.108, 7.197], [6.627, 10.364, 8.247], [1.504, 2.949, 9.126], [10.481, 7.232, 6.835], [4.493, 1.471, 20.976], [0.011, 2.423, 18.828], [0.991, 8.192, 22.365], [0.988, 9.446, 20.782], [4.522, 2.476, 15.807], [6.239, 5.607, 21.265], [6.232, 7.242, 15.472], [0.993, 6.72, 20.978], [6.239, 4.232, 22.735], [7.987, 9.448, 20.782], [9.74, 5.609, 21.265], [4.492, 2.94, 22.367], [4.429, 5.83, 17.282], [1.077, 4.035, 18.689], [8.921, 3.906, 14.785], [7.727, 4.0, 13.151], [7.99, 6.723, 20.975], [2.991, 8.543, 17.748], [10.027, 2.901, 16.106], [0.994, 4.194, 20.785], [8.221, 7.565, 18.114], [6.301, 0.245, 19.143], [2.475, 6.657, 17.309], [1.133, 9.508, 18.526], [9.756, 1.447, 17.355], [2.742, 1.793, 22.793], [2.74, 4.234, 22.744], [5.897, 8.329, 18.343], [7.879, 4.076, 18.667], [9.736, 1.794, 22.792], [2.742, 7.044, 22.793], [6.338, 5.407, 19.111], [1.828, 2.031, 14.485], [6.375, 6.708, 17.307], [0.872, 5.258, 17.106], [6.24, 9.484, 22.741], [7.991, 1.476, 20.967], [4.49, 6.722, 20.974], [0.431, 10.303, 16.738], [9.738, 0.358, 21.266], [4.33, 4.305, 18.659], [6.239, 7.041, 22.792], [9.74, 7.044, 22.791], [4.496, 9.447, 20.78], [4.488, 4.195, 20.784], [2.74, 0.358, 21.265], [2.636, 5.583, 19.159], [9.709, 10.309, 19.073], [0.989, 1.47, 20.982], [4.48, 9.784, 18.486], [4.492, 8.192, 22.365], [0.696, 7.598, 18.178], [2.741, 9.485, 22.734], [7.99, 2.942, 22.361], [6.234, 1.719, 16.833], [5.823, 3.118, 18.167], [7.99, 4.2, 20.779], [6.245, 1.791, 22.79], [7.99, 8.192, 22.366], [9.739, 4.235, 22.737], [6.243, 0.355, 21.265], [7.997, 2.195, 17.963], [5.048, 0.146, 16.862], [9.718, 6.538, 17.17], [7.813, 9.462, 18.611], [8.028, 5.186, 16.893], [0.99, 2.944, 22.369], [2.814, 3.175, 18.221], [2.741, 5.606, 21.27], [9.735, 9.485, 22.738], [2.699, 0.161, 19.15], [9.688, 7.907, 15.836], [7.687, 9.791, 12.182], [6.046, 7.366, 13.748], [9.828, 8.036, 12.669], [5.791, 3.794, 13.969], [8.232, 2.486, 11.728], [9.524, 10.212, 14.014], [3.305, 4.252, 14.646], [9.605, 9.595, 15.653], [9.63, 5.165, 19.079], [7.179, 2.83, 15.388]]}, "structure_after_r2SCAN": {"cell_angstrom": [10.5, 10.5, 28.0], "elements": "O O O O O O O O O O Si O O Si O Si O Si Si Si O O Si O Si Si O O O O O O O O O Si Si Si Si O O O O Si Si Si Si O O O O O O Si O Si Si Si O Si Si O O O Si O O O O O O O O O Hf O O Hf O O O O Hf Hf O Hf Hf O O O O O O O Hf Hf Hf O O O Hf O O O O Hf O O O O O Hf Hf O O O O Hf O O O Hf Hf O O Hf Hf O O O Hf O Hf O O Hf Hf O Hf O Hf O O O O Al O Dy Dy O O Al O O", "tags": "1111110101100110011011001100011111101000000011001010110101000101010000002122121222221111211211111221122111122212122222112121221122222111112122111111111111", "positions_angstrom": [[2.45, 6.187, 12.645], [4.989, 5.987, 13.349], [9.787, 10.332, 11.18], [1.434, 0.479, 10.0], [9.311, 6.008, 11.459], [9.616, 2.624, 13.482], [4.453, 9.65, 6.969], [0.77, 4.504, 13.656], [8.537, 1.467, 6.52], [7.341, 7.156, 12.875], [3.91, 5.737, 12.159], [7.376, 3.233, 5.207], [0.946, 4.693, 7.209], [4.279, 2.57, 11.906], [5.643, 0.164, 10.784], [6.876, 3.673, 9.13], [5.668, 2.308, 6.732], [3.135, 2.765, 14.745], [1.793, 2.0, 10.424], [7.638, 4.477, 6.248], [7.4, 4.744, 10.192], [7.045, 2.095, 9.616], [7.037, 1.801, 5.992], [3.736, 7.984, 9.028], [0.696, 2.896, 13.34], [-0.012, 10.313, 9.719], [4.227, 7.091, 6.621], [0.634, 2.072, 6.8], [2.06, 8.692, 7.102], [7.945, 10.643, 16.631], [5.874, 2.565, 11.978], [4.356, 6.37, 10.802], [9.2, 5.931, 14.258], [1.131, 2.472, 11.841], [1.944, 6.706, 15.131], [10.15, 5.696, 7.232], [8.872, 6.742, 12.864], [1.544, 3.213, 7.538], [5.978, 0.838, 9.379], [6.539, 0.26, 5.615], [0.088, 8.867, 8.934], [5.784, 6.479, 8.597], [7.687, 3.846, 7.746], [4.573, 2.698, 7.858], [6.14, 9.344, 11.608], [5.032, 7.313, 9.738], [0.469, 8.68, 7.352], [9.09, 5.178, 6.107], [6.153, 8.25, 10.4], [5.279, 3.87, 8.772], [5.221, 8.856, 12.814], [10.352, 9.984, 6.576], [3.35, 1.886, 10.838], [9.149, 9.632, 12.536], [9.738, 0.863, 8.707], [1.985, 5.526, 14.059], [5.798, 6.813, 6.99], [9.068, 5.066, 10.18], [4.536, 1.378, 8.814], [9.944, 0.983, 7.106], [3.575, 8.362, 7.439], [9.536, 3.564, 10.47], [6.461, 5.6, 6.161], [3.896, 4.146, 11.915], [6.073, 9.755, 6.832], [3.954, 2.148, 13.456], [9.519, 5.755, 8.726], [6.605, 8.215, 6.68], [3.15, 3.108, 7.197], [6.627, 10.364, 8.247], [1.504, 2.949, 9.126], [10.481, 7.232, 6.835], [4.139, 1.764, 20.796], [-0.419, 2.756, 18.814], [0.637, 8.485, 22.185], [0.634, 9.739, 20.602], [4.307, 2.739, 15.832], [5.885, 5.901, 21.085], [5.982, 7.572, 15.423], [0.639, 7.014, 20.797], [5.885, 4.526, 22.555], [7.633, 9.741, 20.602], [9.386, 5.902, 21.085], [4.138, 3.234, 22.187], [4.096, 6.074, 17.125], [0.696, 4.322, 18.499], [8.711, 4.044, 14.774], [7.58, 4.126, 13.114], [7.636, 7.016, 20.795], [2.652, 8.783, 17.597], [9.877, 3.162, 16.129], [0.639, 4.488, 20.605], [7.894, 7.832, 17.942], [5.963, 0.563, 18.914], [2.145, 6.903, 17.111], [0.807, 9.733, 18.382], [9.447, 1.705, 17.341], [2.388, 2.086, 22.613], [2.386, 4.527, 22.563], [5.57, 8.588, 18.278], [7.541, 4.338, 18.524], [9.382, 2.087, 22.612], [2.388, 7.337, 22.613], [5.987, 5.676, 18.959], [1.633, 2.203, 14.513], [6.041, 6.969, 17.226], [0.534, 5.545, 16.899], [5.886, 9.777, 22.56], [7.637, 1.769, 20.786], [4.136, 7.016, 20.794], [0.115, 10.58, 16.639], [9.384, 0.651, 21.086], [3.98, 4.533, 18.472], [5.885, 7.335, 22.612], [9.386, 7.337, 22.611], [4.142, 9.74, 20.6], [4.133, 4.489, 20.604], [2.386, 0.651, 21.085], [2.277, 5.846, 18.968], [9.373, 10.584, 18.93], [0.635, 1.764, 20.802], [4.123, 10.021, 18.307], [4.138, 8.485, 22.185], [0.354, 7.853, 17.962], [2.387, 9.778, 22.554], [7.636, 3.235, 22.181], [5.959, 1.877, 16.829], [5.526, 3.357, 18.114], [7.636, 4.493, 20.599], [5.891, 2.084, 22.61], [7.635, 8.486, 22.186], [9.385, 4.529, 22.556], [5.889, 0.649, 21.084], [7.695, 2.45, 17.889], [4.716, 0.332, 16.676], [9.368, 6.794, 16.949], [7.47, 9.701, 18.466], [7.677, 5.416, 16.742], [0.636, 3.237, 22.189], [2.432, 3.434, 18.068], [2.387, 5.899, 21.09], [9.381, 9.778, 22.557], [2.358, 0.426, 18.97], [9.336, 8.21, 15.675], [7.584, 9.848, 12.14], [5.877, 7.495, 13.71], [9.715, 8.142, 12.702], [5.625, 3.875, 13.923], [8.146, 2.549, 11.768], [9.364, 10.446, 13.902], [3.106, 4.406, 14.546], [9.31, 9.896, 15.553], [9.289, 5.489, 18.904], [6.984, 2.951, 15.365]]}, "notes_on_the_results": {"known_limit": "Where our DFT code holds a lanthanide's 4f shell in the core, it uses pslibrary's PAW files with an added f projector. That projector was set by agreement with VASP, so a repeat in VASP isn't wholly independent. "}, "run_times": ["melt and quench of 2 cells with the learned potential PET-MAD, 64 runs (154 atoms): 1,965 to 4,939 s each on 4 vCPUs (AMD EPYC, Intel Xeon).", "r²SCAN relaxation in our DFT code, 126 runs (154 atoms): 100 to 594 s each on 16 vCPUs (AMD EPYC, Intel Xeon).", "HSE06 single point in our DFT code, 4 runs (154 atoms): 413 to 609 s each on 16 vCPUs (AMD EPYC)."]}